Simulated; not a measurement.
{"formula": "AgAlCr4Se8", "space_group": "F-43m", "property": "relaxed structure and formation energy", "method": {"name": "r²SCAN", "program": "dft", "known_error": "On compounds other than oxides and halides in our tests, it missed measured formation enthalpies by 0.06 eV per atom and volumes by 1.6% on average. Its competing phases and elements may have used any of our builds. Put on one zero, their energies agreed within 0.13 meV per atom in nine of ten, but about one magnetic run in fifty ended in another state."}, "notes": ["A learned potential took the relaxation's first steps, and DFT finished it. No distortion of lower symmetry was looked for, except any that an order of spins or orbitals brings, so the crystal may be unstable against one.", "The hull is built from a list of measured and predicted phases of these elements, in the same method. Most of those were relaxed by a learned potential and then loosely by DFT, which in a few left the potential's cell as it was.", "In our tests the cohesive energies of 22 transition metals missed by 0.4 eV per atom on average, and a compound carries its elements' errors in proportion.", "A label such as Se1 counts that element's sites, in the structure's order.", "Our list of phases has no other structure of this formula, so none was compared.", "r²SCAN can choose the wrong magnetic order, or give one to a crystal that really has none."], "caution": "Some of these results are doubtful; see the notes after them.", "values": {"formation_energy_eV_per_atom": -0.822, "energy_above_hull_meV_per_atom": 0, "cohesive_energy_eV_per_atom": 3.72, "band_gap_eV": 0.93, "gap_is_direct": true, "least_direct_gap_eV": 0.93, "density_g_per_cm3": 5.38, "volume_Å3_per_atom": 21.5, "magnetic_order": "ferromagnetic", "kind_of_order_is_decided_in_this_method": true, "net_moment_μB_per_formula_unit": 12.0, "dimensions_of_bonding": 3, "is_polar": false, "nearest_neighbours_Å": {"Al–Se": 2.44, "Cr–Se": 2.48, "Ag–Se": 2.55}, "neighbours": {"Ag": "4 Se at 2.55 Å [AgSe₄ tetrahedron]", "Al": "4 Se at 2.44 Å [AlSe₄ tetrahedron]", "Cr": "6 Se (3 at 2.48 and 3 at 2.62 Å) [CrSe₆ octahedron, angles 85 to 95°]", "Se1": "1 Al at 2.44 Å and 3 Cr at 2.62 Å", "Se2": "3 Cr at 2.48 Å and 1 Ag at 2.55 Å"}, "shortest_distances_of_other_pairs_Å": {"Cr–Cr": 3.66}, "lowest_mixture_of_other_formulas": [{"formula": "Cr2Se3", "space_group": "R-3", "share_of_atoms": 0.714, "formation_energy_eV_per_atom": -0.834, "structure_is_from": "the Materials Project"}, {"formula": "AgAlSe2", "space_group": "I-42d", "share_of_atoms": 0.286, "formation_energy_eV_per_atom": -0.741, "structure_is_from": "the Materials Project"}], "energy_above_that_mixture_meV_per_atom": -15}, "structure": {"cell": {"a": 10.638}, "sites": [["Ag", "4a", 0, 0, 0], ["Al", "4c", 0.25, 0.25, 0.25], ["Cr", "16e", 0.6285, 0.6285, 0.6285], ["Se", "16e", 0.3825, 0.3825, 0.3825], ["Se", "16e", 0.8615, 0.8615, 0.8615]], "relaxed_in": "r²SCAN", "before_relaxation": {"source": "a calculated one, made by putting other elements into a structure from the Materials Project or the Crystallography Open Database and relaxing it with the learned potential PET-OMat", "space_group": "F-43m", "cell": {"a": 10.671}, "sites": [["Ag", "4a", 0, 0, 0], ["Al", "4c", 0.25, 0.25, 0.25], ["Cr", "16e", 0.6283, 0.6283, 0.6283], ["Se", "16e", 0.3833, 0.3833, 0.3833], ["Se", "16e", 0.8611, 0.8611, 0.8611]]}}, "notes_on_the_results": {"notes": ["Through its 4 Se, Ag shares corners with 12 Cr. Through its 4 Se, Al shares corners with 12 Cr. Through its 6 Se, Cr shares edges with 6 Cr, and corners with 3 Ag and 3 Al.", "The formation energy is relative to fcc Ag, fcc Al, antiferromagnetic bcc Cr and trigonal Se.", "The relaxed crystal is itself among the listed phases, one built by analogy with a form of AgAlCr₄S₈.", "The band gap is direct, at Γ. Both edges of the gap belong to the minority spin.", "Without a U, the gap in r²SCAN of a compound with moments on an open d shell can be several times too narrow."]}, "run_times": {"relaxation_and_ground_state": ["The learned potential PET-OMat, first guess at the structure, which DFT may not use (14 atoms): 9 s on 4 vCPUs (Intel Xeon).", "r²SCAN single point, 9 runs: from 13 s (14 atoms, 4×4×4 k-mesh, light settings) to 63 s (28 atoms, 32 k-points, spin-polarised, light settings) on 4 vCPUs (AMD EPYC), summing to 5.2 min.", "r²SCAN single point, 3 runs (28 atoms, spin-polarised): from 19 s to 27 s (both of those: 32 k-points, light settings) on 16 vCPUs (AMD EPYC), summing to 69 s.", "r²SCAN relaxation, 2 runs (spin-polarised): 17 s (14 atoms, 4×4×4 k-mesh, 6 steps) and 35 s (28 atoms, 64 k-points, 4 steps) on 16 vCPUs (AMD EPYC).", "r²SCAN single point with band energies (14 atoms, 128 k-points, bands at 32 k-points, spin-polarised): 21 s on 16 vCPUs (AMD EPYC).", "r²SCAN single point with band energies (14 atoms, 128 k-points, bands at 11 k-points, spin-polarised): 46 s on 4 vCPUs (AMD EPYC).", "Together these used 62 vCPU-minutes."]}}